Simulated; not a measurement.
{"material": "amorphous Sr₀.₈Al₀.₂O₀.₆₇N₀.₂₉ on GaAs", "family": "amorphous insulators on silicon, germanium and other cubic channels", "design": {"channel": "GaAs", "host": "Sr", "guest": "Al", "share": 0.2, "nitrogen": 0.3}, "what": "one periodic stack of amorphous Sr₀.₈Al₀.₂O₀.₆₇N₀.₂₉ and GaAs(001), with two interfaces", "formula": "Al14Ga48Sr56As40N24O53", "method": "A stack is periodic, with two abrupt interfaces on GaAs(001), and has no native oxide, interlayer, hydrogen or fixed charge. Both of the channel's faces end in Ga. The insulator has just enough extra anions to take the electrons of the faces' cut bonds. The insulator was melted and quenched between the faces by the learned potential PET-MAD, with every mass set to 25 u, under restraints that keep the channel whole, its back bonds free of anions, the anions apart and the film unpolarised. Then r²SCAN relaxed it for up to about eight steps at one k-point, with the channel's inner planes held, and lined up the two sides by the potentials at their atoms. The insulator's edges are medians over 5 cells of the glass alone, which PET-MAD quenched and r²SCAN relaxed. They are from PBE0 with 1/ε∞ of exact exchange, in one snapshot of PET-MAD's zero-point and 300 K vibrations. The channel's edges are HSE06's at r²SCAN's lattice, with the valence edge raised as spin–orbit coupling raises r²SCAN's. The code is our DFT code, but for the channel's lattice and spin–orbit shift and the glass's ε∞, which are VASP's.", "check_against_measurements": {"summary": "This method failed its check, against internal photoemission from one group on 12 channels and photoemission from seven groups on silicon. Between channels, a change in the insulator's conduction edge over the channel's valence edge was 0.68 eV off (root mean square), where 0.5 was allowed and predicting no change gives 0.70. A change of insulator was 0.69 eV off for electrons, against 0.64, and 0.87 for holes, against 0.92. Without silica, both were about twice as far off as predicting no change. Against internal photoemission, the conduction edges of insulators other than silica lay 0.5 eV too low on silicon, on average, and 0.5 eV too high on germanium. Barriers for holes were 0.7 eV too high on average, and Al₂O₃'s and HfO₂'s on silicon 0.9 to 2.3 eV too high. Nine of the alloy channels weren't compared, SiGe among them. The channel's gap, which the barrier for electrons subtracts, is unchecked, as are the density, the permittivity and the bonds.", "properties": {}}, "caveats": ["The potential feels no long-range field, and it sets where the ions near the interface end up, and so the interface's dipole. Melting eight pairs again in r²SCAN moved their mean barriers by up to 0.7 eV, and the standard errors leave that out.", "A stack has a gap if r²SCAN gives it over 0.3 eV at its one k-point. The others are averaged in, and the mean is unsound if they are the majority.", "By our own rule, a cell is partly crystallised if its cations' strongest Bragg peak is over half a perfect crystal's. Glassy ones have 0.15 to 0.4 of it, and some lie between.", "The hybrid's gaps of these glasses can miss those of real films by about 2 eV either way. Silica's is 9.9 eV against a measured 8.9 (Afanas'ev and Stesmans, 2000)."], "this_stack": {"electron_barrier_ev": null, "hole_barrier_ev": null, "r2scan_gap_at_one_k_point_ev": 0.067}, "mean_of_all_stacks": {"electron_barrier_ev": null, "hole_barrier_ev": null, "percent_with_a_gap": 10.0}, "partly_crystallised": false, "strongest_bragg_peak_of_the_cations": 0.148, "mean_atom_of_the_channel_faces": {"bonds_to_insulator_anions": 1.625, "bonds_to_insulator_cations": 0.188, "bonds_along_the_face": 0.125, "share_with_under_four_bonds": 0.312}, "largest_force_left_ev_angstrom": 0.084, "quench_ps": 13.8, "structure_from_learned_potential": {"lattice_angstrom": [[11.336, 0.0, 0.0], [0.0, 11.336, 0.0], [0.0, 0.0, 37.769]], "sites_fractional": [["Ga", 0.9701, 0.9533, 0.3804], ["Ga", 0.2889, 0.3054, 0.3781], ["Ga", 0.9486, 0.4548, 0.3658], ["Ga", 0.2833, 0.7608, 0.3832], ["Ga", 0.4711, 0.9904, 0.377], ["Ga", 0.7865, 0.2372, 0.3932], ["Ga", 0.4812, 0.4739, 0.36], ["Ga", 0.7489, 0.7687, 0.3717], ["As", 0.1274, 0.3792, 0.3391], ["As", 0.3698, 0.1374, 0.3401], ["As", 0.1303, 0.8643, 0.3433], ["As", 0.3778, 0.6376, 0.3363], ["As", 0.6418, 0.3573, 0.3415], ["As", 0.8819, 0.121, 0.3428], ["As", 0.617, 0.8892, 0.3369], ["As", 0.8701, 0.6288, 0.3376], ["Ga", 0.9973, 0.2442, 0.3014], ["Ga", 0.2451, 0.9995, 0.3017], ["Ga", 0.0046, 0.751, 0.3007], ["Ga", 0.251, 0.5066, 0.2998], ["Ga", 0.5062, 0.2521, 0.3005], ["Ga", 0.7539, 0.0086, 0.3015], ["Ga", 0.5034, 0.7566, 0.2989], ["Ga", 0.7455, 0.4954, 0.3004], ["As", 0.125, 0.125, 0.2626], ["As", 0.375, 0.375, 0.2626], ["As", 0.125, 0.625, 0.2626], ["As", 0.375, 0.875, 0.2626], ["As", 0.625, 0.125, 0.2626], ["As", 0.875, 0.375, 0.2626], ["As", 0.625, 0.625, 0.2626], ["As", 0.875, 0.875, 0.2626], ["Ga", 0.0, 0.0, 0.2251], ["Ga", 0.25, 0.25, 0.2251], ["Ga", 0.0, 0.5, 0.2251], ["Ga", 0.25, 0.75, 0.2251], ["Ga", 0.5, 0.0, 0.2251], ["Ga", 0.75, 0.25, 0.2251], ["Ga", 0.5, 0.5, 0.2251], ["Ga", 0.75, 0.75, 0.2251], ["As", 0.125, 0.375, 0.1876], ["As", 0.375, 0.125, 0.1876], ["As", 0.125, 0.875, 0.1876], ["As", 0.375, 0.625, 0.1876], ["As", 0.625, 0.375, 0.1876], ["As", 0.875, 0.125, 0.1876], ["As", 0.625, 0.875, 0.1876], ["As", 0.875, 0.625, 0.1876], ["Ga", 0.0, 0.25, 0.1501], ["Ga", 0.25, 0.0, 0.1501], ["Ga", 0.0, 0.75, 0.1501], ["Ga", 0.25, 0.5, 0.1501], ["Ga", 0.5, 0.25, 0.1501], ["Ga", 0.75, 0.0, 0.1501], ["Ga", 0.5, 0.75, 0.1501], ["Ga", 0.75, 0.5, 0.1501], ["As", 0.125, 0.125, 0.1126], ["As", 0.375, 0.375, 0.1126], ["As", 0.125, 0.625, 0.1126], ["As", 0.375, 0.875, 0.1126], ["As", 0.625, 0.125, 0.1126], ["As", 0.875, 0.375, 0.1126], ["As", 0.625, 0.625, 0.1126], ["As", 0.875, 0.875, 0.1126], ["Ga", 0.9999, 0.9992, 0.0756], ["Ga", 0.252, 0.2478, 0.0748], ["Ga", 0.9961, 0.5064, 0.0757], ["Ga", 0.2622, 0.7403, 0.0755], ["Ga", 0.5035, 0.9938, 0.0737], ["Ga", 0.7499, 0.2497, 0.0753], ["Ga", 0.5002, 0.496, 0.0742], ["Ga", 0.755, 0.7513, 0.0738], ["As", 0.1195, 0.3759, 0.039], ["As", 0.3784, 0.1236, 0.0341], ["As", 0.1312, 0.8648, 0.0415], ["As", 0.3807, 0.6167, 0.0329], ["As", 0.6287, 0.3753, 0.0371], ["As", 0.8751, 0.1231, 0.0361], ["As", 0.6335, 0.8753, 0.0347], ["As", 0.8857, 0.6336, 0.0351], ["Ga", 0.9424, 0.3051, 0.0101], ["Ga", 0.2278, 0.9995, 0.0038], ["Ga", 0.0437, 0.7389, 0.9969], ["Ga", 0.2219, 0.507, 0.9989], ["Ga", 0.5608, 0.2064, 0.0016], ["Ga", 0.7187, 0.0508, 0.9961], ["Ga", 0.5454, 0.7137, 0.997], ["Ga", 0.756, 0.5057, 0.9982], ["Sr", 0.4735, 0.4713, 0.9555], ["Sr", 0.0763, 0.9787, 0.7443], ["O", 0.5043, 0.9004, 0.4797], ["Sr", 0.7923, 0.8132, 0.7171], ["Sr", 0.8135, 0.3256, 0.4878], ["O", 0.9369, 0.6741, 0.4701], ["N", 0.1921, 0.0298, 0.9576], ["O", 0.3609, 0.9458, 0.8222], ["Sr", 0.1879, 0.8566, 0.6618], ["O", 0.9673, 0.5597, 0.5901], ["Sr", 0.7889, 0.7961, 0.9657], ["Sr", 0.2802, 0.1605, 0.6925], ["Sr", 0.1395, 0.8043, 0.4689], ["O", 0.045, 0.5607, 0.8747], ["O", 0.3218, 0.3856, 0.7052], ["O", 0.1211, 0.061, 0.6601], ["O", 0.5095, 0.7306, 0.7494], ["O", 0.7254, 0.7163, 0.5106], ["O", 0.4584, 0.7088, 0.8372], ["N", 0.9775, 0.8264, 0.5286], ["Sr", 0.5459, 0.3504, 0.5393], ["Sr", 0.0186, 0.2396, 0.4312], ["Sr", 0.6747, 0.0934, 0.6771], ["Sr", 0.9162, 0.1713, 0.8576], ["O", 0.0195, 0.8123, 0.6177], ["O", 0.7484, 0.3139, 0.8126], ["Sr", 0.8779, 0.4589, 0.8463], ["O", 0.9975, 0.7962, 0.7004], ["Sr", 0.3368, 0.7881, 0.7802], ["Al", 0.815, 0.9681, 0.9043], ["O", 0.1331, 0.1799, 0.7372], ["Sr", 0.9769, 0.6355, 0.6546], ["Al", 0.8586, 0.0015, 0.4359], ["Sr", 0.442, 0.3231, 0.6361], ["Sr", 0.5235, 0.8, 0.5333], ["N", 0.3908, 0.4229, 0.3979], ["Sr", 0.7151, 0.1323, 0.5866], ["Sr", 0.5182, 0.9984, 0.9429], ["Sr", 0.1546, 0.3717, 0.7612], ["Sr", 0.0732, 0.6823, 0.8181], ["O", 0.6168, 0.4739, 0.7483], ["Sr", 0.5479, 0.0314, 0.8409], ["Sr", 0.9932, 0.5471, 0.5233], ["Sr", 0.5781, 0.7227, 0.9007], ["Sr", 0.8501, 0.7576, 0.5801], ["N", 0.8305, 0.8844, 0.3992], ["O", 0.4851, 0.8023, 0.9607], ["Sr", 0.3446, 0.0469, 0.5264], ["Sr", 0.6406, 0.0671, 0.4965], ["Sr", 0.214, 0.0455, 0.4067], ["Sr", 0.0862, 0.1749, 0.6092], ["Sr", 0.8424, 0.9112, 0.8175], ["Sr", 0.8013, 0.5728, 0.4312], ["O", 0.1912, 0.3318, 0.6444], ["O", 0.7521, 0.0374, 0.8659], ["O", 0.8736, 0.1591, 0.6312], ["O", 0.8731, 0.1061, 0.7896], ["Al", 0.7934, 0.0971, 0.7479], ["O", 0.5137, 0.2478, 0.9538], ["N", 0.475, 0.912, 0.8882], ["Al", 0.3647, 0.6563, 0.639], ["Sr", 0.1903, 0.4854, 0.4335], ["O", 0.2167, 0.5989, 0.7831], ["O", 0.0427, 0.8875, 0.8056], ["O", 0.2713, 0.9871, 0.4671], ["Sr", 0.2924, 0.7599, 0.9365], ["N", 0.6874, 0.881, 0.6575], ["N", 0.5066, 0.5739, 0.5362], ["O", 0.7554, 0.4692, 0.5345], ["O", 0.408, 0.5945, 0.9117], ["N", 0.8274, 0.6973, 0.7786], ["Sr", 0.2964, 0.5774, 0.8608], ["O", 0.2333, 0.681, 0.4228], ["Sr", 0.3002, 0.2188, 0.9571], ["O", 0.9898, 0.3383, 0.804], ["O", 0.2535, 0.4137, 0.9597], ["O", 0.8085, 0.9248, 0.4754], ["O", 0.3243, 0.7891, 0.614], ["O", 0.5435, 0.9978, 0.5596], ["Sr", 0.6026, 0.2801, 0.7672], ["O", 0.753, 0.6303, 0.677], ["O", 0.7929, 0.1647, 0.5291], ["O", 0.214, 0.5098, 0.5406], ["Al", 0.4045, 0.9488, 0.4478], ["N", 0.3856, 0.8736, 0.4039], ["O", 0.0287, 0.3672, 0.4835], ["O", 0.4932, 0.7117, 0.6641], ["N", 0.0495, 0.4591, 0.7052], ["O", 0.2695, 0.8796, 0.7238], ["O", 0.643, 0.4989, 0.4706], ["Sr", 0.0022, 0.7572, 0.8955], ["O", 0.8175, 0.2634, 0.7412], ["Al", 0.0519, 0.9693, 0.9409], ["Sr", 0.4935, 0.9256, 0.6198], ["O", 0.1357, 0.6214, 0.9755], ["Sr", 0.9879, 0.2307, 0.6927], ["Sr", 0.1663, 0.9784, 0.8486], ["Sr", 0.1414, 0.6628, 0.7249], ["Al", 0.1973, 0.4453, 0.6806], ["Sr", 0.4609, 0.2683, 0.4421], ["N", 0.6518, 0.6625, 0.602], ["Sr", 0.7536, 0.2516, 0.9363], ["N", 0.6388, 0.0581, 0.7456], ["N", 0.4068, 0.5257, 0.612], ["Sr", 0.4898, 0.8964, 0.7124], ["N", 0.2317, 0.6046, 0.6653], ["N", 0.8633, 0.3912, 0.9769], ["O", 0.4445, 0.2132, 0.5032], ["Sr", 0.4673, 0.5605, 0.7115], ["Sr", 0.1566, 0.7821, 0.5688], ["Sr", 0.1853, 0.4935, 0.6023], ["N", 0.2257, 0.7831, 0.8693], ["N", 0.0045, 0.8257, 0.9573], ["Sr", 0.7758, 0.4585, 0.5981], ["N", 0.8767, 0.3809, 0.4032], ["Sr", 0.0307, 0.4509, 0.9308], ["Sr", 0.6406, 0.8702, 0.4321], ["Sr", 0.2178, 0.3167, 0.5098], ["N", 0.8368, 0.6591, 0.809], ["N", 0.7824, 0.153, 0.4373], ["O", 0.6501, 0.6857, 0.4052], ["N", 0.9823, 0.0006, 0.8982], ["O", 0.4917, 0.0616, 0.4248], ["Al", 0.8641, 0.7863, 0.4953], ["Al", 0.6603, 0.5706, 0.5123], ["Sr", 0.9241, 0.9581, 0.6538], ["O", 0.3014, 0.7332, 0.5179], ["O", 0.7909, 0.8112, 0.9003], ["Al", 0.8683, 0.266, 0.7866], ["O", 0.6116, 0.3117, 0.5978], ["Al", 0.6516, 0.7183, 0.6493], ["O", 0.2327, 0.2551, 0.4234], ["Al", 0.5228, 0.586, 0.5856], ["Sr", 0.6012, 0.6267, 0.7934], ["Sr", 0.4681, 0.6009, 0.4369], ["O", 0.8784, 0.0347, 0.7142], ["Al", 0.3792, 0.8356, 0.8567], ["O", 0.1567, 0.14, 0.5467], ["Al", 0.3389, 0.5801, 0.519], ["Sr", 0.816, 0.489, 0.7245], ["N", 0.6509, 0.6069, 0.9728], ["N", 0.0185, 0.0145, 0.4281], ["Sr", 0.9766, 0.046, 0.5173], ["N", 0.7469, 0.0169, 0.9478], ["O", 0.4673, 0.1005, 0.6598], ["O", 0.3381, 0.493, 0.4791], ["O", 0.8905, 0.3296, 0.8958]]}, "structure_after_r2scan": {"lattice_angstrom": [[11.336, 0.0, 0.0], [0.0, 11.336, 0.0], [0.0, 0.0, 37.769]], "sites_fractional": [["Ga", 0.9703, 0.9485, 0.3787], ["Ga", 0.2878, 0.3001, 0.3774], ["Ga", 0.9488, 0.4496, 0.3655], ["Ga", 0.2816, 0.7529, 0.3818], ["Ga", 0.4693, 0.9857, 0.3756], ["Ga", 0.7821, 0.2311, 0.3923], ["Ga", 0.4815, 0.4706, 0.3603], ["Ga", 0.7501, 0.7602, 0.37], ["As", 0.1269, 0.3757, 0.3382], ["As", 0.37, 0.1345, 0.3393], ["As", 0.1295, 0.8599, 0.3421], ["As", 0.3785, 0.6332, 0.3354], ["As", 0.6418, 0.3545, 0.341], ["As", 0.8818, 0.1184, 0.3417], ["As", 0.6171, 0.8858, 0.3364], ["As", 0.8716, 0.623, 0.3365], ["Ga", 0.9962, 0.2431, 0.3011], ["Ga", 0.244, 0.9977, 0.3017], ["Ga", 0.003, 0.7489, 0.3003], ["Ga", 0.2495, 0.5045, 0.2997], ["Ga", 0.5053, 0.2513, 0.3004], ["Ga", 0.7532, 0.0069, 0.3014], ["Ga", 0.5028, 0.7554, 0.2986], ["Ga", 0.7435, 0.4931, 0.3002], ["As", 0.125, 0.125, 0.2626], ["As", 0.375, 0.375, 0.2626], ["As", 0.125, 0.625, 0.2626], ["As", 0.375, 0.875, 0.2626], ["As", 0.625, 0.125, 0.2626], ["As", 0.875, 0.375, 0.2626], ["As", 0.625, 0.625, 0.2626], ["As", 0.875, 0.875, 0.2626], ["Ga", 0.0, 0.0, 0.2251], ["Ga", 0.25, 0.25, 0.2251], ["Ga", 0.0, 0.5, 0.2251], ["Ga", 0.25, 0.75, 0.2251], ["Ga", 0.5, 0.0, 0.2251], ["Ga", 0.75, 0.25, 0.2251], ["Ga", 0.5, 0.5, 0.2251], ["Ga", 0.75, 0.75, 0.2251], ["As", 0.125, 0.375, 0.1876], ["As", 0.375, 0.125, 0.1876], ["As", 0.125, 0.875, 0.1876], ["As", 0.375, 0.625, 0.1876], ["As", 0.625, 0.375, 0.1876], ["As", 0.875, 0.125, 0.1876], ["As", 0.625, 0.875, 0.1876], ["As", 0.875, 0.625, 0.1876], ["Ga", 0.0, 0.25, 0.1501], ["Ga", 0.25, 0.0, 0.1501], ["Ga", 0.0, 0.75, 0.1501], ["Ga", 0.25, 0.5, 0.1501], ["Ga", 0.5, 0.25, 0.1501], ["Ga", 0.75, 0.0, 0.1501], ["Ga", 0.5, 0.75, 0.1501], ["Ga", 0.75, 0.5, 0.1501], ["As", 0.125, 0.125, 0.1126], ["As", 0.375, 0.375, 0.1126], ["As", 0.125, 0.625, 0.1126], ["As", 0.375, 0.875, 0.1126], ["As", 0.625, 0.125, 0.1126], ["As", 0.875, 0.375, 0.1126], ["As", 0.625, 0.625, 0.1126], ["As", 0.875, 0.875, 0.1126], ["Ga", 0.0004, 0.999, 0.0751], ["Ga", 0.25, 0.2495, 0.0744], ["Ga", 0.9958, 0.5064, 0.0755], ["Ga", 0.2608, 0.7424, 0.0749], ["Ga", 0.4996, 0.9956, 0.0735], ["Ga", 0.7496, 0.2496, 0.0751], ["Ga", 0.499, 0.4965, 0.0742], ["Ga", 0.7542, 0.7518, 0.0736], ["As", 0.1151, 0.3751, 0.0389], ["As", 0.3754, 0.126, 0.0345], ["As", 0.1319, 0.8687, 0.0405], ["As", 0.3761, 0.6138, 0.0336], ["As", 0.6272, 0.3753, 0.0375], ["As", 0.8729, 0.1215, 0.036], ["As", 0.6296, 0.8748, 0.0355], ["As", 0.8846, 0.6325, 0.0352], ["Ga", 0.938, 0.3046, 0.0092], ["Ga", 0.2208, 0.0131, 0.0028], ["Ga", 0.0424, 0.7401, 0.9964], ["Ga", 0.2159, 0.5036, 0.9979], ["Ga", 0.5514, 0.2076, 0.002], ["Ga", 0.7116, 0.0511, 0.9969], ["Ga", 0.5406, 0.7092, 0.9981], ["Ga", 0.7529, 0.5037, 0.9977], ["Sr", 0.4695, 0.468, 0.9559], ["Sr", 0.056, 0.983, 0.7455], ["O", 0.5019, 0.877, 0.4764], ["Sr", 0.7821, 0.8175, 0.7139], ["Sr", 0.8044, 0.3164, 0.4862], ["O", 0.9364, 0.6669, 0.4704], ["N", 0.1762, 0.0476, 0.9579], ["O", 0.3555, 0.942, 0.8232], ["Sr", 0.1783, 0.8557, 0.663], ["O", 0.9573, 0.5585, 0.5886], ["Sr", 0.7836, 0.7963, 0.9672], ["Sr", 0.2731, 0.1361, 0.6967], ["Sr", 0.1358, 0.7935, 0.4694], ["O", 0.0095, 0.5608, 0.8747], ["O", 0.317, 0.3762, 0.7002], ["O", 0.1134, 0.0618, 0.6586], ["O", 0.4853, 0.7307, 0.7476], ["O", 0.7241, 0.7051, 0.5106], ["O", 0.4563, 0.7078, 0.8373], ["N", 0.9706, 0.8263, 0.5279], ["Sr", 0.5413, 0.3374, 0.5399], ["Sr", 0.0149, 0.2337, 0.4296], ["Sr", 0.6608, 0.0972, 0.6734], ["Sr", 0.9024, 0.169, 0.856], ["O", 0.0111, 0.8103, 0.617], ["O", 0.7328, 0.3056, 0.8104], ["Sr", 0.8533, 0.4572, 0.8438], ["O", 0.9893, 0.7961, 0.6994], ["Sr", 0.3173, 0.7981, 0.7791], ["Al", 0.804, 0.9673, 0.9049], ["O", 0.1169, 0.1821, 0.7361], ["Sr", 0.9664, 0.6348, 0.6542], ["Al", 0.8573, 0.9926, 0.4343], ["Sr", 0.4195, 0.3205, 0.6379], ["Sr", 0.514, 0.7866, 0.5323], ["N", 0.3891, 0.4168, 0.397], ["Sr", 0.7081, 0.125, 0.5861], ["Sr", 0.5057, 0.9925, 0.946], ["Sr", 0.1411, 0.3689, 0.7629], ["Sr", 0.0668, 0.6791, 0.8211], ["O", 0.5993, 0.4716, 0.7457], ["Sr", 0.528, 0.0424, 0.8471], ["Sr", 0.9853, 0.536, 0.5235], ["Sr", 0.5722, 0.7235, 0.9017], ["Sr", 0.84, 0.7532, 0.5798], ["N", 0.8316, 0.8776, 0.3968], ["O", 0.4776, 0.7959, 0.9622], ["Sr", 0.3396, 0.0366, 0.5248], ["Sr", 0.6329, 0.0501, 0.4966], ["Sr", 0.2137, 0.0374, 0.4063], ["Sr", 0.0829, 0.1773, 0.6082], ["Sr", 0.836, 0.9068, 0.8172], ["Sr", 0.8022, 0.5668, 0.431], ["O", 0.1791, 0.3401, 0.6403], ["O", 0.7388, 0.0357, 0.8668], ["O", 0.8701, 0.162, 0.6268], ["O", 0.8593, 0.1016, 0.7855], ["Al", 0.7782, 0.0986, 0.7439], ["O", 0.5081, 0.2455, 0.9546], ["N", 0.4554, 0.9064, 0.8915], ["Al", 0.3563, 0.6565, 0.638], ["Sr", 0.1884, 0.4804, 0.4325], ["O", 0.2037, 0.6003, 0.7816], ["O", 0.0411, 0.8865, 0.8054], ["O", 0.2708, 0.9734, 0.4658], ["Sr", 0.2878, 0.7534, 0.9348], ["N", 0.6842, 0.88, 0.6515], ["N", 0.5021, 0.5606, 0.535], ["O", 0.7518, 0.4566, 0.5344], ["O", 0.4057, 0.5913, 0.9115], ["N", 0.7966, 0.7196, 0.7754], ["Sr", 0.3081, 0.5661, 0.8585], ["O", 0.2327, 0.6759, 0.4218], ["Sr", 0.2955, 0.2214, 0.9404], ["O", 0.9716, 0.3388, 0.8016], ["O", 0.2552, 0.4079, 0.9607], ["O", 0.8041, 0.9138, 0.473], ["O", 0.312, 0.7879, 0.6133], ["O", 0.5351, 0.9869, 0.556], ["Sr", 0.5827, 0.2772, 0.7665], ["O", 0.7469, 0.6301, 0.6748], ["O", 0.7805, 0.1565, 0.5275], ["O", 0.2098, 0.4895, 0.5389], ["Al", 0.4026, 0.9343, 0.4459], ["N", 0.3828, 0.868, 0.4009], ["O", 0.0206, 0.3551, 0.4827], ["O", 0.4874, 0.712, 0.6616], ["N", 0.0418, 0.4576, 0.7037], ["O", 0.2651, 0.9125, 0.722], ["O", 0.6443, 0.4914, 0.4698], ["Sr", 0.9915, 0.7563, 0.8969], ["O", 0.8043, 0.2643, 0.7386], ["Al", 0.0414, 0.975, 0.9412], ["Sr", 0.4844, 0.921, 0.6182], ["O", 0.1335, 0.6218, 0.9752], ["Sr", 0.9796, 0.234, 0.6916], ["Sr", 0.1607, 0.9766, 0.8501], ["Sr", 0.1238, 0.6543, 0.7252], ["Al", 0.1894, 0.4429, 0.6791], ["Sr", 0.46, 0.2597, 0.4413], ["N", 0.6466, 0.6517, 0.6001], ["Sr", 0.739, 0.2481, 0.9354], ["N", 0.6238, 0.0635, 0.7378], ["N", 0.3959, 0.5252, 0.6108], ["Sr", 0.4816, 0.9002, 0.7117], ["N", 0.2276, 0.6055, 0.6663], ["N", 0.8567, 0.388, 0.9759], ["O", 0.4425, 0.2014, 0.5016], ["Sr", 0.4477, 0.5609, 0.71], ["Sr", 0.1464, 0.7928, 0.5691], ["Sr", 0.1762, 0.5024, 0.6008], ["N", 0.2182, 0.7714, 0.8676], ["N", 0.999, 0.8307, 0.9581], ["Sr", 0.7685, 0.4511, 0.5994], ["N", 0.8723, 0.3748, 0.4017], ["Sr", 0.0149, 0.4412, 0.9268], ["Sr", 0.6396, 0.8646, 0.4289], ["Sr", 0.212, 0.3044, 0.5078], ["N", 0.8244, 0.6712, 0.8039], ["N", 0.781, 0.1431, 0.4356], ["O", 0.651, 0.6772, 0.403], ["N", 0.9709, 0.9998, 0.8981], ["O", 0.49, 0.0511, 0.4241], ["Al", 0.8602, 0.7791, 0.4949], ["Al", 0.6583, 0.5595, 0.5125], ["Sr", 0.9162, 0.962, 0.6516], ["O", 0.2926, 0.7187, 0.5175], ["O", 0.7818, 0.8104, 0.9021], ["Al", 0.8528, 0.2627, 0.7841], ["O", 0.6021, 0.3036, 0.5986], ["Al", 0.6448, 0.7156, 0.6466], ["O", 0.23, 0.2475, 0.4217], ["Al", 0.516, 0.5764, 0.5848], ["Sr", 0.5847, 0.6262, 0.7903], ["Sr", 0.4686, 0.5943, 0.439], ["O", 0.8663, 0.0361, 0.7108], ["Al", 0.3715, 0.8294, 0.8568], ["O", 0.1531, 0.1258, 0.5446], ["Al", 0.3329, 0.5659, 0.5188], ["Sr", 0.7976, 0.4924, 0.7252], ["N", 0.6473, 0.6056, 0.9733], ["N", 0.0169, 0.0088, 0.4262], ["Sr", 0.9682, 0.043, 0.5168], ["N", 0.7359, 0.0155, 0.9487], ["O", 0.4546, 0.0938, 0.6567], ["O", 0.3349, 0.4835, 0.4778], ["O", 0.8715, 0.3265, 0.8936]]}, "definitions": "The barrier for holes is the channel's valence edge less the insulator's, and that for electrons is the insulator's conduction edge less the channel's. By our own rule, the glass's valence edge passes over one filled level for every 20 anions, which in oxides usually puts it 0.2 to 0.7 eV under the highest, and with nitrogen can put it further. Its conduction edge passes over up to as many empty levels that are spread over fewer than ten atoms.", "notes_on_the_results": {"why_null": "Most of this design's stacks have no gap, so charge can cross their interfaces and pin the line-up. The mean barriers are left null, as are those of each stack with no gap."}, "run_times": ["r²SCAN and HSE06 on the channel's crystal in our DFT code (8 atoms): 46 s on 16 vCPUs (Intel Xeon).", "melt, quench and vibrations of the glass with PET-MAD, 6 runs (108 atoms): 1,659 to 2,059 s each on 4 vCPUs (AMD EPYC).", "r²SCAN relaxation of the glass in our DFT code, 5 runs (108 atoms): 147 to 1,600 s each on 16 vCPUs (AMD EPYC, Intel Xeon).", "levels of the glass in our DFT code, once with HSE06 and twice with dielectric-dependent PBE0, 5 runs (108 atoms): 513 to 756 s each on 16 vCPUs (Intel Xeon).", "r²SCAN relaxation of the glass in our DFT code, with no result: 1,129 s on 16 vCPUs (Intel Xeon).", "melt and quench of the insulator on the channel with PET-MAD, 10 runs (235 atoms): 746 to 1,341 s each on 16 vCPUs (AMD EPYC, Intel Xeon).", "r²SCAN relaxation of the stack in our DFT code, 10 runs (235 atoms): 489 to 1,813 s each on 16 vCPUs (AMD EPYC, Intel Xeon)."]}